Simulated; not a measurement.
{"material": "amorphous Hf₇₆Si₁₇Al₇ oxide", "nominal_atomic_percent": {"Al": 2.36, "Hf": 25.63, "O": 66.27, "Si": 5.73}, "how_its_cells_were_made": "The learned potential PET-MAD-S 1.6 cooled 6 melts of about 101 atoms (starting temperature 4200 to 4400 K) at 92 to 97 K/ps, with its pressure corrected to DFT's, to 45% of their starting temperature, and then to 300 K in a few ps. VASP, in r²SCAN+rVV10 without spin, then relaxed each glass's atoms and volume at 0 K. Springs kept the hot anions from pairing. So fast a quench leaves more disorder than a real glass has, and the composition may really crystallise or unmix.", "cell": "Number 4 of 6. One cell's values scatter about the glass's.", "atoms_in_the_cell": {"Al": 4, "Hf": 25, "O": 66, "Si": 5}, "structure": {"method": "A learned potential's quench, last relaxed in r²SCAN+rVV10 by our DFT code.", "cubic_cell_side_angstrom": 10.745, "positions_angstrom": {"Al": [[8.22, 3.89, 4.72], [8.13, 9.92, 6.47], [7.27, 7.58, 0.36], [7.13, 2.26, 6.58]], "Hf": [[3.29, 9.66, 10.43], [10.14, 9.42, 4.19], [9.5, 1.53, 2.16], [0.04, 4.32, 3.23], [6.59, 3.03, 2.3], [1.98, 6.96, 1.34], [4.63, 2.15, 5.21], [2.19, 7.93, 5.14], [1.76, 4.16, 5.97], [4.81, 5.94, 10.69], [3.6, 1.39, 2.02], [9.72, 8.94, 0.38], [4.56, 4.71, 7.37], [4.65, 8.34, 2.57], [0.76, 9.34, 7.9], [9.75, 4.4, 7.96], [3.85, 5.1, 3.57], [9.74, 6.8, 5.9], [1.32, 4.1, 0.14], [4.79, 2.68, 10.25], [6.71, 7.23, 7.72], [2.14, 6.41, 8.33], [6.96, 10.45, 9.2], [1.35, 1.04, 4.99], [1.82, 1.82, 8.08]], "O": [[6.68, 2.36, 4.8], [4.98, 10.02, 9.59], [5.52, 2.88, 7.03], [7.73, 7.22, 5.17], [10.41, 0.71, 3.78], [2.66, 2.15, 6.24], [6.88, 4.83, 4.0], [2.8, 6.21, 6.23], [4.0, 8.91, 4.55], [4.04, 10.09, 1.7], [2.89, 9.21, 6.7], [7.66, 8.99, 7.91], [5.51, 8.53, 6.71], [5.92, 7.16, 1.37], [9.74, 9.14, 6.23], [5.11, 4.36, 9.31], [7.52, 0.66, 7.17], [3.68, 7.88, 0.57], [3.06, 3.03, 0.74], [6.3, 9.28, 3.02], [7.56, 9.31, 10.73], [0.64, 2.95, 4.64], [3.55, 1.75, 9.08], [0.21, 5.32, 6.5], [3.92, 4.11, 5.44], [2.73, 7.36, 3.17], [4.63, 3.13, 3.22], [3.07, 1.22, 3.92], [8.97, 9.56, 2.46], [9.47, 5.22, 4.5], [6.05, 5.77, 6.36], [8.68, 0.76, 9.64], [4.23, 6.48, 8.48], [8.15, 2.54, 0.84], [8.83, 3.19, 3.21], [5.17, 6.64, 4.02], [0.26, 2.9, 1.73], [0.83, 7.58, 6.96], [6.5, 1.79, 9.57], [8.42, 3.46, 6.42], [8.91, 7.2, 0.7], [0.15, 7.55, 4.33], [10.14, 9.01, 9.22], [5.9, 4.26, 0.94], [2.64, 4.26, 7.9], [8.09, 10.11, 4.72], [5.4, 1.68, 1.26], [4.83, 0.28, 5.93], [1.33, 9.77, 4.57], [8.63, 6.22, 7.54], [1.88, 4.94, 3.96], [0.83, 8.51, 1.07], [10.39, 0.34, 0.72], [0.41, 5.1, 9.3], [7.55, 0.94, 2.65], [0.85, 0.42, 6.9], [8.55, 3.46, 9.19], [6.52, 6.85, 9.66], [2.16, 8.3, 9.16], [3.75, 5.57, 1.71], [1.51, 0.01, 9.35], [2.19, 0.54, 0.83], [0.69, 5.4, 1.58], [2.58, 5.71, 10.36], [0.41, 3.05, 7.37], [0.79, 2.31, 9.95]], "Si": [[8.05, 2.19, 10.0], [4.39, 9.48, 6.05], [0.92, 0.85, 10.65], [6.52, 6.21, 4.81], [7.57, 10.16, 3.17]]}}, "density": {"method": "The volume that VASP's r²SCAN+rVV10 gave after the learned potential's quench.", "known_error": "It was 4% from the measured density (root mean square) in 45 oxide glasses and dense films.", "g_per_cm3": 7.72}, "thermal_conductivity": {"method": "Calculated by the harmonic theory of Allen and Feldman, in r²SCAN+rVV10 without spin, by our plane-wave PAW DFT code. That relaxed the cell's atoms again at its volume, to 0.003 eV/Å, and found its force constants by perturbation theory, at 500 eV and Γ. They were interpolated to 4×4×4 wavevectors, with the long-ranged forces of the Born charges. A mode's diffusivity sums its couplings to the others by the heat flux, and we gave that sum's delta function a Gaussian's standard deviation of 1.2 meV, which is four spacings of the lower half of the modes. The modes have Bose–Einstein statistics, and the structure is frozen at every temperature. Anharmonicity, the long free paths of sound waves, any electrons' heat and a film's interfaces are left out.", "known_error": "It usually reads low, and it failed its check on films. For about 55 bulk oxide glasses at room temperature, it gave a median 0.8 of the measured value, and 0.65 to 1.1 for eight in ten. About a quarter of those were measured as diffusivities, which we multiplied by our own heat capacities. For 19 oxide and nitride films the median was 0.8 too, but that range was 0.5 to 1.6, and it predicted the changes between one laboratory's films no better than assuming none. In–Zn and In–Ga–Zn oxides read 0.45 to 0.75, and no oxide of Hf or Zr could be checked. Other temperatures are nearly unchecked, and the cold values can be much lower still, as Si₃N₄'s was at 100 K.", "cautions": ["Some of these results are doubtful; see the notes after them."], "at_300_k_w_per_m_k": 0.776, "along_x_y_and_z_at_300_k_w_per_m_k": [0.763, 0.761, 0.804], "by_temperature_w_per_m_k": {"100 K": 0.38, "150 K": 0.524, "200 K": 0.635, "250 K": 0.716, "300 K": 0.776, "400 K": 0.852, "500 K": 0.895, "600 K": 0.921}, "notes_on_the_results": {"cautions": ["In this cell, some interpolated modes away from Γ are imaginary, and are left out."]}}, "dielectric_response": {"method": "Perturbation theory in r²SCAN+rVV10 by our DFT code, on a shifted 2×2×2 mesh, with the ions' part from the harmonic modes at Γ. One soft mode can dominate that part in a cell.", "known_error": "These weren't themselves checked against measurements. In 356 oxide cells both constants were a median 2% above those of a method in VASP, whose static constant erred by about 25% against measured oxides. That one was 1.6 to 1.8 times too high for five of nine films with much La or Zr, and only 0.4 to 0.6 of the four highest measured constants, those of Nb₂O₅, SrTa₂O₆, LaLuO₃ and a bismuth borate.", "electronic_dielectric_constant": 3.85, "static_dielectric_constant": 17.8, "mean_born_charges_e": {"Al": 2.88, "Hf": 4.85, "O": -2.28, "Si": 3.58}}, "run_times": ["r²SCAN+rVV10 relaxation, perturbation theory with a field and Allen–Feldman sums in our DFT code (100 atoms): 793 s on 16 vCPUs (AMD EPYC)."]}